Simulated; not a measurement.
{"reaction": "AlHMe2 → AlMe2 + H", "what": "Loss of H from hydridodimethylaluminium (DMAH) as a radical, in the gas", "ligands": {"Me": "methyl"}, "about": "Each species is calculated as one uncharged molecule in vacuum, in its lowest form found, whatever its form in a real solid, liquid or vapour. Molecules are chosen to fill series, and some have never been made.", "series": ["Loss of H from MHMe2 as a radical, in the gas", "Loss of X from AlMe2X as a radical, in the gas", "Loss of H from AlHZ2 as a radical, in the gas", "Loss of H from AlHₙMe₃₋ₙ as a radical, in the gas"], "method": {"program": "The DFT code, in Gaussian basis sets, with all electrons and scalar relativity (X2C).", "structures": "Shapes, conformers and spins were searched with the learned potential OrbMol-v2. The lowest few of each spin were then relaxed in PBE0-D3(BJ), which also gave the harmonic vibrations. That used x2c-TZVPPall on C and H, and the energies' basis on other atoms.", "energies": "Single points on those structures, each with a search for lower electronic states, in x2c-TZVPPall (quadruple zeta from K on) with added diffuse functions, and with no counterpoise correction. Open shells are unrestricted, and so is a singlet where that lowers it. Each species has the spin that is lowest in ωB97M-V, which is the main method. ωB97M(2) is a double hybrid.", "CCSD(T)": "On restricted Hartree–Fock orbitals, in x2c-TZVPPall, plus MP2's change on going to x2c-QZVPPall with added diffuse functions. Hf to Hg instead have cc-pwCVTZ-PP and cc-pwCVQZ-PP, with core potentials. The valence is correlated, with any shells just under it, and the rest is frozen. It isn't extrapolated to a complete basis.", "thermal_terms": "An ideal gas at 1 bar, of rigid rotors with PBE0-D3(BJ)'s unscaled harmonic vibrations. The entropy of modes under about 100 cm⁻¹ is damped by Grimme's formula. Only one conformer counts, so entropies and free energies of floppy molecules are rough. All the methods share these terms, and the spin–orbit shift.", "charges_and_bond_orders": "Intrinsic charges and spin populations come from the DFT code's own form of intrinsic atomic orbitals, and bond orders are Wiberg–Mayer indices in similar orbitals.", "spin_orbit_coupling": "Only degenerate radicals' first-order lowering is counted, from their PBE0 orbitals, or for a free atom from the DFT code's built-in PBE atom."}, "check_against_measurements": "This reaction counts as unchecked, as the check had too few cases like it. On 36 measured main-group bond enthalpies (nearly all to H, halogens or alkyls, and none of them to Ga or In), ωB97M-V is off by a mean of 10 kJ/mol (3.1%), and passes the marks that were set beforehand.", "check_of_the_search": "Of 139 random reactions that were searched again, with 2.5 times the effort and other random starts, 0 of 263 species and 2 of 32 saddles came out over 4 kJ/mol lower. The largest fall in a barrier was 41 kJ/mol (13%). The reaction enthalpies moved by a mean of 0.1 kJ/mol (0.04%). That leaves out 1 whose repeat hadn't ended.", "products_less_reactants": {"enthalpy_at_298_K_kJ_per_mol": {"ωB97M-V": 362.8, "PBE0-D3(BJ)": 335.1, "r²SCAN-D4": 339.4, "ωB97M(2)": 358.3, "CCSD(T)": 357.2}, "agreement": "The 5 values agree on its sign. They span 28 kJ/mol, or 8% of ωB97M-V's.", "its_parts_kJ_per_mol": {"ωB97M-V electronic energy": 377.0, "spin–orbit shift": 0.0, "PBE0-D3(BJ) zero-point energy": -19.1, "heating to 298 K": 4.9}, "PBE0-D3(BJ)_entropy_at_298_K_J_per_mol_K": 110, "ωB97M-V_Gibbs_energy_at_1_bar_kJ_per_mol": {"298 K": 330, "500 K": 307, "700 K": 283}, "D3(BJ)_dispersion's_part_of_PBE0's_value_kJ_per_mol": 0.1}, "the_broken_bond_in_PBE0-D3(BJ)": {"ligand": "H", "distances_Å": {"Al–H": 1.593}, "bond_order": 0.9, "relaxed_force_constant_N_per_m": 203, "ligand's_intrinsic_charge_e": -0.25, "ligand's_Bader_charge_e": -0.75, "electronic_energy_to_part_the_unrelaxed_fragments_kJ_per_mol": 350, "their_relaxation_afterwards_kJ_per_mol": {"the rest": -1, "the ligand": 0}}, "ceilings_on_the_rate": {"method": "A rough ceiling, as no path was searched: the equilibrium constant, times the rate at which the two products would rejoin if every collision of hard spheres 5 Å across did so, and at most kT/h. A barrier to rejoining, a change of spin or the need to line up makes the real rate lower, perhaps by powers of ten. It's the forward rate alone, in the high-pressure limit, so a small molecule at a reactor's pressure can be far slower, and a surface far faster. The rates aren't checked against measurements, and an error of 10 kJ/mol changes one 8-fold at 300 °C. The methods share their entropies, whose error can be tenfold too, and isn't in the spread.", "200 °C": {"log10_of_the_rate_per_s": {"ωB97M-V": -23.6, "PBE0-D3(BJ)": -20.6, "r²SCAN-D4": -21.1, "ωB97M(2)": -23.1, "CCSD(T)": -23.0}, "spread_across_methods_in_powers_of_ten": 3.1, "in_ωB97M-V": {"set_by": "the products' parting", "ΔH_kJ_per_mol": 365, "log10_of_the_prefactor_of_exp(−ΔH/RT)_per_s": 16.6}}, "300 °C": {"log10_of_the_rate_per_s": {"ωB97M-V": -16.6, "PBE0-D3(BJ)": -14.1, "r²SCAN-D4": -14.5, "ωB97M(2)": -16.2, "CCSD(T)": -16.1}, "spread_across_methods_in_powers_of_ten": 2.5, "in_ωB97M-V": {"set_by": "the products' parting", "ΔH_kJ_per_mol": 365, "log10_of_the_prefactor_of_exp(−ΔH/RT)_per_s": 16.7}}, "400 °C": {"log10_of_the_rate_per_s": {"ωB97M-V": -11.7, "PBE0-D3(BJ)": -9.6, "r²SCAN-D4": -9.9, "ωB97M(2)": -11.4, "CCSD(T)": -11.3}, "spread_across_methods_in_powers_of_ten": 2.2, "in_ωB97M-V": {"set_by": "the products' parting", "ΔH_kJ_per_mol": 366, "log10_of_the_prefactor_of_exp(−ΔH/RT)_per_s": 16.7}}}, "species": [{"species": "AlHMe2", "name": "hydridodimethylaluminium (DMAH)", "formula": "C2H7Al", "spin": "singlet", "starts_relaxed": {"by the learned potential": 16, "by DFT, until clearly higher": 1}, "in_PBE0-D3(BJ)": {"bonds_to_the_centre": [{"ligand": "H", "count": 1, "distances_Å": {"Al–H": 1.593}, "bond_order": 0.9, "relaxed_force_constant_N_per_m": 203, "ligand's_intrinsic_charge_e": -0.25}, {"ligand": "Me", "count": 2, "distances_Å": {"Al–C": 1.953}, "bond_order": 0.84, "relaxed_force_constant_N_per_m": 229, "ligand's_intrinsic_charge_e": -0.39}], "angles_degrees": {"C–Al–C": [121], "C–Al–H": [119, 120]}, "centre's_charge_e": {"intrinsic": 1.03, "Bader": 2.27}, "dipole_moment_D": 0.67, "highest_filled_level_eV": -7.76, "orbital_gap_eV": 6.87, "zero_point_energy_kJ_per_mol": 201.6, "entropy_at_298_K_J_per_mol_K": 316, "strongest_harmonic_infrared_bands_[cm⁻¹,km/mol]": [[710, 130], [740, 80], [776, 264], [1216, 54], [1884, 245]], "atoms_Å": "Al 0.000 0.000 0.000; H -1.112 -0.915 -0.681; C -0.494 1.126 1.518; H -1.527 1.475 1.458; H 0.158 1.996 1.629; H -0.413 0.551 2.447; C 1.837 -0.031 -0.665; H 2.546 -0.225 0.146; H 2.001 -0.779 -1.443; H 2.112 0.944 -1.080"}}, {"species": "AlMe2", "name": "dimethylaluminium", "formula": "C2H6Al", "spin": "doublet", "⟨S²⟩_in_ωB97M-V": 0.751, "starts_relaxed": {"by the learned potential": 16, "by DFT, until clearly higher": 1}, "in_PBE0-D3(BJ)": {"bonds_to_the_centre": [{"ligand": "Me", "count": 2, "distances_Å": {"Al–C": 1.969}, "bond_order": 0.87, "relaxed_force_constant_N_per_m": 207, "ligand's_intrinsic_charge_e": -0.38}], "angles_degrees": {"C–Al–C": [118]}, "centre's_charge_e": {"intrinsic": 0.76, "Bader": 1.49}, "centre's_intrinsic_spin_population": 0.82, "dipole_moment_D": 0.43, "highest_filled_level_eV": -4.98, "orbital_gap_eV": 3.22, "zero_point_energy_kJ_per_mol": 182.5, "entropy_at_298_K_J_per_mol_K": 312, "strongest_harmonic_infrared_bands_[cm⁻¹,km/mol]": [[672, 60], [738, 74], [1185, 15], [3021, 20], [3096, 20]], "atoms_Å": "Al 0.000 0.000 0.000; C 1.318 0.238 1.444; H 0.907 0.658 2.362; H 1.767 -0.732 1.685; H 2.128 0.891 1.100; C 0.656 -0.666 -1.733; H 1.182 -1.616 -1.586; H -0.125 -0.820 -2.479; H 1.383 0.043 -2.143"}}, {"species": "H", "name": "hydrogen atom", "formula": "H", "smiles": "[H]", "spin": "doublet", "⟨S²⟩_in_ωB97M-V": 0.75}], "run_times": ["search over shapes, conformers and spins, with the learned potential OrbMol-v2, 2 runs (9 to 10 atoms): 14 to 30 s each on 4 vCPUs (AMD EPYC).", "PBE0-D3(BJ) relaxations and vibrations, in the DFT code, 3 runs (1 to 10 atoms): 4 to 30 s each on 4 vCPUs (AMD EPYC, Intel Xeon).", "single points in four functionals, with PBE0's charges and bond orders, in the DFT code, 3 runs (1 to 10 atoms): 7 to 47 s each on 4 vCPUs (AMD EPYC, Intel Xeon).", "CCSD(T) in a triple-zeta basis, and MP2 in a quadruple-zeta one, in the DFT code, 2 runs (9 to 10 atoms): 8 to 18 s each on 8 vCPUs (AMD EPYC).", "CCSD(T) in a triple-zeta basis, and MP2 in a quadruple-zeta one, in the DFT code (1 atoms): 2 s on 4 vCPUs (AMD EPYC).", "PBE0-D3(BJ) single points of the two unrelaxed fragments, in the DFT code (9 atoms): 4 s on 4 vCPUs (AMD EPYC)."]}